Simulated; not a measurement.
{"formula": "AgSeF5", "space_group": "Cc", "property": "refractive index and optical absorption", "method": {"name": "r²SCAN by independent particles, moved to HSE06's gap, without excitons, local fields, phonons or spin–orbit coupling", "program": "dft", "known_error": "In our tests on 54 crystals with direct gaps over 1.2 eV, it missed the refractive index measured below the gap by 3% on average, while Abbe numbers were about a quarter too high, and absorption near the edge was often only half the measured."}, "notes": ["The onsets rest on HSE06's gap, which is too narrow in such halides, and leave out excitons, which lower a real edge and so take back part of that error. In our tests on five, that gap lay from 1.5 eV under the measured edge of absorption to 0.3 above it.", "Coordinates of k are in the reciprocal axes of the conventional cell.", "The remaining notes are on the crystal's structure and ground state.", "r²SCAN puts Cu's and Ag's filled d levels too high, so such a compound's gap is typically 1 to 2 eV too narrow, and can close."], "caution": "Some of these results are doubtful; see the notes after them.", "values": {"refractive_index_at_long_wavelengths": 1.64, "electronic_permittivity": 2.7, "refractive_index_at_589_nm": 1.66, "refractive_index_at_589_nm_by_polarisation": {"at 30° from c": 1.56, "along b": 1.71, "at 45° from a": 1.71}, "birefringence_at_long_wavelengths": 0.136, "birefringence_at_589_nm": 0.146, "abbe_number": 46, "onset_of_direct_absorption_at_1_per_μm_eV": 5.65, "onset_above_band_gap_eV": 0.14, "onset_of_direct_absorption_at_10_per_μm_eV": 6.23, "direct_absorption_at_589_nm_per_μm": 0, "efficiency_of_an_ideal_solar_cell_0.5_μm_thick_by_direct_absorption_percent": 0.0}, "structure": {"cell": {"a": 7.794, "b": 6.174, "c": 8.667, "beta": 104.75}, "sites": [["Ag", "4a", 0, 0.0406, 0], ["Se", "4a", 0.0019, 0.4643, 0.7516], ["F", "4a", 0.1029, 0.4163, 0.5998], ["F", "4a", 0.0905, 0.2582, 0.2556], ["F", "4a", 0.2174, 0.3666, 0.8802], ["F", "4a", 0.3134, -0.05, 0.082], ["F", "4a", 0.4385, 0.3338, 0.222]], "relaxed_in": "r²SCAN", "starting_structure": "a calculated one from the Alexandria database"}, "ground_state": {"method": "r²SCAN", "program": "dft", "energy_above_hull_meV_per_atom": 9, "magnetic_order": "none"}, "notes_on_the_results": {"notes": ["Every transition is moved up by 1.49 eV, which makes the least direct gap 5.51 eV, as in HSE06. That is also its band gap.", "The transition across r²SCAN's least direct gap, at the zone-boundary point k = (0.5, 0.5, 0), is weak: its Kane energy 2|p|²/m is 0.09 eV, as a mean over polarisations. The first transition at that point whose mean Kane energy is 1 eV or more lies 1.82 eV higher.", "Some polarisation reaches 1 per μm at 5.56 eV, and at 5.85 eV all of them do, a spread of 0.29 eV. The first polarisation lies at 34° from a and the last at 19° from c, 90° apart.", "Up to 13 eV, the mean ε₂, smoothed, has peaks of 3.5 at 7.6 eV, 3.8 at 8.8 eV and 3.4 at 11.5 eV.", "Spin–orbit coupling, which is left out, narrows the least direct gap by 0.09 eV, and may move the onsets by as much.", "The remaining notes are on the crystal's structure and ground state.", "The crystal's relaxation moved far from the starting structure.", "The crystal lies 9 meV per atom above another structure of this formula, one built by analogy with a form of TlTeF₅, in space group Pnma."]}, "run_times": {"this_property": ["HSE06 single point with band energies (14 atoms, 30 k-points, bands at 4 k-points): 25 s on 16 vCPUs (AMD EPYC).", "r²SCAN single point with independent-particle optics, 2 runs (14 atoms, 96 k-points): 16 s (1 k-point for the optics, 25 empty bands) and 4.8 min (44 empty bands) on 4 vCPUs (AMD EPYC).", "Together these used 27 vCPU-minutes."]}}